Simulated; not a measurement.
{"formula": "CdSe", "space_group": "P4_2/mnm", "property": "lattice thermal conductivity", "of": {"temperature_K": 300}, "method": {"name": "harmonic phonons by finite displacements in r²SCAN+rVV10", "program": "Our DFT code for the forces and phonopy 4.13 for the interpolation, with our own scripts for the force constants and sums", "known_error": "In our tests of r²SCAN, 11 of 136 crystals with a measured structure had an imaginary mode, and in 7 crystals whose lowest mode was at 20i to 73i cm⁻¹, VASP's lay within 9 cm⁻¹ of it."}, "notes": ["The remaining notes are on the crystal's structure and ground state.", "The gap in r²SCAN+rVV10 is typically 20 to 30% too narrow, by our tests."], "caution": "Some of these results are doubtful; see the notes after them.", "values": {"conductivity_W_per_m_K": null}, "structure": {"cell": {"a": 7.388, "c": 4.371}, "sites": [["Cd", "4f", 0.1769, 0.1769, 0], ["Se", "4g", 0.1857, 0.8143, 0]], "relaxed_in": "r²SCAN+rVV10", "starting_structure": "a calculated one from the Alexandria database"}, "ground_state": {"method": "r²SCAN+rVV10", "program": "our DFT code", "energy_above_hull_meV_per_atom": 48, "magnetic_order": "none"}, "notes_on_the_results": {"notes": ["No conductivity was calculated, since the Boltzmann equation needs every phonon to be real.", "There are imaginary modes at 1 of the 6 wavevectors that were calculated. The lowest calculated mode is 8i cm⁻¹ at Γ. It has 60% of its kinetic energy on Cd and 40% on Se, and moves the atoms mostly perpendicular to c. So the crystal would probably distort at 0 K, unless zero-point motion prevents it. Heat can make such a structure stable, which harmonic phonons can't show.", "The remaining notes are on the crystal's structure and ground state.", "The crystal lies 48 meV per atom above another structure of this formula, a measured one (COD 9016056) in space group P6_3mc."]}, "run_times": {"this_property": ["Our DFT code, r²SCAN+rVV10 single point (8 atoms, 128 k-points): 8 s on 4 vCPUs (AMD EPYC).", "Our DFT code, r²SCAN+rVV10 single point, 17 runs: from 10 s (8 atoms, 128 k-points) to 27 s (16 atoms, 64 k-points) on 16 vCPUs (AMD EPYC), summing to 5.5 min.", "Our DFT code, r²SCAN DFPT permittivity and Born charges with their ground state (8 atoms, 90 k-points, 324-point k-mesh for the density and further k-points of its own for the field's response): 60 s on 16 vCPUs (AMD EPYC).", "phonopy, phonon spectrum and thermal properties from given force constants (8 atoms): 2 s on 4 vCPUs (AMD EPYC).", "phonopy, phonon density of states from given force constants (8 atoms): 2 s on 4 vCPUs (AMD EPYC).", "Together these used 1.8 vCPU-hours."]}}